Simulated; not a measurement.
{"material": "amorphous HfSiO₄", "defect": "interstitial Ni", "method": "These results are calculated by density functional theory, in the hybrid HSE06 unless a key names another functional. The film is modelled by 6 periodic cells, with no surface, which were chosen from 8 for a low energy, a wide gap and few dangling bonds. First the learned potential PET-MAD-S 1.6 quenched them from the melt at about 70 K/ps, with springs to keep hot anions from pairing. r²SCAN then aged each by keeping whichever of over 100 local disturbances lowered it, and r²SCAN+rVV10 relaxed it to zero stress. Plain r²SCAN then relaxed its atoms once more. Each site is a random hollow of a cell. The film only relaxes about the defect, and isn't melted or annealed with it, so an impurity that was there during growth may be bonded otherwise. The search can move the defect by a bond or more, and to another place at each charge. Our plane-wave PAW DFT code relaxed each charge at fixed volume and spin, first in r²SCAN (500 eV) from distorted starts and from the neighbouring charges' structures, and then in HSE06 (450 eV) from the best of those, at Γ. Spin–orbit coupling and zero-point motion are left out. Charged cells have Kumagai and Oba's correction, and vertical levels that of Gake et al., both in our own code, with the film's dielectric constants from perturbation theory in r²SCAN, at Γ in one to three of its cells.", "known_error": "In our tests, mostly on vacancies, H and main-group guests in oxides and nitrides, a site's thermodynamic level in HSE06 moved by 0.05 eV in VASP at the same structures (root mean square), by 0.2 in a cell four times as large, and by 0.2 with 60% more starts, which moved a mean of six sites by 0.1. Most hardly moved, and a few by 1 eV or more. Those starts moved HSE06's vertical levels by 0.4 eV, and formation energies in both HSE06 and r²SCAN by 0.2, apart from two sites in Si₃N₄. Where we compared them, HSE06's gaps of such cells lay from about 1.5 eV under measured ones (SiO₂ and AlN) to about 1 over (Nb₂O₅), so whether a level near an edge is in a real film's gap isn't settled.", "check_against_measurements": "In HSE06, eleven vertical levels in amorphous oxides were 0.9 eV from measured absorption, photoemission and detrapping energies (root mean square), which misses our bar of 0.6, though an absorption also has the attraction that these leave out. The error in a change was 1.2 eV, against 2.1 for predicting none. HSE06's thermodynamic levels in two silicate glasses failed against redox potentials in melts: under 80% of pairs were in order, and changes were worse than predicting none. A melt compensates each charge and these cells don't, and the errors follow the defect's charge, by about 1 eV for each unit.", "definitions": "A level is the Fermi level at which two relaxed charges are equal in energy, whatever barrier lies between them. A vertical level keeps the atoms of its first charge, and has no attraction between electron and hole. Each method's edges are its own highest filled and lowest empty levels of the same cell with nothing added. They can be tail states, and they and the film's own traps can lie on the miscoordinated atoms that a fast quench leaves. U is the level at which a charge gains an electron less that at which it loses one. It is given only at sites where every carrier is on or beside the defect, and the spin on the Ni changes in both steps with no bond between anions made or broken, so its mean needn't be the difference of the mean levels. A carrier counts as spread if under about half of it lies in a sphere of 15 atoms' volume. So small a cell can't hold a shallow, hydrogen-like state. A state with no unpaired electron is spin-restricted. Each method has its own state of each charge, which is the lowest that it found, except that one with a spread carrier has to be 0.7 eV lower to count, and one with a carrier trapped elsewhere 0.5 eV. Charges that weren't tried can be lower, as the film itself can trap further carriers. A bond is any contact within 0.45 Å of the covalent radii's sum that no third atom bridges at over 80°. Formation energies have the Fermi level at the method's own valence edge, and exchange atoms with fcc Ni. They leave out what the glass itself gained, where undoing the defect shows a gain. If the Ni held all the change, its formal valence would be the charge. An atom's spin or share is that in its Voronoi cell.", "charges_tried": ["+3", "+2", "+1", "0"], "charges_left_out_as_too_large_for_the_cell": ["+4"], "site": "1 of 6", "place_angstrom": [9.75, 2.39, 4.13], "the_host_cells_atoms_by_number_of_bonds_in_r2scan": {"Hf": {"5": 2, "6": 12, "7": 2, "8": 2}, "O": {"2": 36, "3": 31, "4": 5}, "Si": {"4": 17, "5": 1}}, "structure_before_relaxing_made_from_the_r2scan_host": {"lattice_angstrom": [[11.572, 0.355, 0.356], [0.357, 11.033, -0.283], [0.352, -0.285, 11.253]], "positions_angstrom": {"Hf1": [3.25, 3.2, 6.67], "Hf2": [8.77, 5.44, 6.01], "Hf3": [0.59, 6.2, 6.61], "Hf4": [2.67, 8.62, 6.15], "Hf5": [2.84, 6.57, 9.41], "Hf6": [0.67, 9.71, -0.12], "Hf7": [3.5, 2.41, 3.36], "Hf8": [0.32, 1.63, 1.77], "Hf9": [6.57, 3.13, 6.55], "Hf10": [3.47, 0.75, 0.31], "Hf11": [0.49, 3.52, 4.79], "Hf12": [5.27, 6.72, 6.67], "Hf13": [10.59, 7.65, 10.1], "Hf14": [1.68, 0.74, 9.2], "Hf15": [11.48, 4.37, 10.07], "Hf16": [1.31, 0.48, 5.88], "Hf17": [6.05, 4.79, 9.26], "Hf18": [9.54, 1.51, 6.75], "O19": [0.95, 11.45, 3.17], "O20": [2.25, 2.2, 5.0], "O21": [1.36, 9.3, 1.7], "O22": [9.23, 7.22, 6.86], "O23": [10.44, 0.63, 1.52], "O24": [2.72, 4.37, 1.02], "O25": [3.57, 7.61, -0.39], "O26": [12.03, 2.6, 9.55], "O27": [6.79, 7.86, 6.3], "O28": [2.51, 6.87, 7.48], "O29": [1.27, 7.74, 10.05], "O30": [8.77, 8.81, 4.76], "O31": [7.35, 1.3, 6.93], "O32": [4.82, 6.25, 8.56], "O33": [0.79, 5.78, 1.98], "O34": [4.19, 7.6, 5.08], "O35": [7.98, 6.93, 1.69], "O36": [8.7, 7.55, 10.51], "O37": [-0.24, 2.93, 3.08], "O38": [8.14, 6.01, 4.29], "O39": [10.87, 5.4, 5.78], "O40": [4.35, 8.7, 7.47], "O41": [11.38, 2.32, 6.17], "O42": [5.96, 10.83, 7.88], "O43": [2.33, 1.64, 7.45], "O44": [4.88, 3.63, 7.69], "O45": [1.59, -0.82, 7.57], "O46": [10.54, 9.04, 8.75], "O47": [7.94, 2.31, 10.97], "O48": [0.63, 8.27, 6.69], "O49": [7.37, 4.51, 2.29], "O50": [1.61, 0.21, 11.35], "O51": [9.88, 5.38, 2.55], "O52": [4.13, 5.16, 5.46], "O53": [1.75, 9.58, 4.54], "O54": [8.53, -0.8, 2.84], "O55": [9.13, 0.39, 5.13], "O56": [3.86, 10.68, 9.33], "O57": [8.26, 9.83, 7.06], "O58": [7.31, 3.33, 8.68], "O59": [2.26, 4.65, 9.83], "O60": [8.8, 3.46, 6.42], "O61": [4.78, 4.02, 10.45], "O62": [3.35, 6.24, 2.9], "O63": [3.01, 2.12, 10.37], "O64": [1.59, 4.37, 6.51], "O65": [11.44, 6.11, 8.83], "O66": [4.05, 9.95, 0.64], "O67": [9.31, 1.62, 8.73], "O68": [11.15, 5.99, 11.46], "O69": [11.04, 9.53, 3.81], "O70": [12.18, 10.65, 9.55], "O71": [4.76, 1.98, 5.74], "O72": [7.08, 1.96, 2.25], "O73": [11.33, 11.1, 6.94], "O74": [7.05, 5.64, 10.69], "O75": [2.15, 4.15, 3.54], "O76": [9.59, 4.01, 9.84], "O77": [5.38, 1.24, 0.36], "O78": [3.33, -0.32, 5.83], "O79": [6.33, 10.63, 5.29], "O80": [10.3, 9.41, 0.4], "O81": [6.86, 3.3, 4.59], "O82": [6.02, 8.14, 0.68], "O83": [4.99, 3.48, 2.77], "O84": [5.7, 8.91, 9.7], "O85": [4.37, 0.65, 3.6], "O86": [2.46, 1.77, 1.84], "O87": [7.9, 0.17, 0.53], "O88": [1.85, 6.72, 5.0], "O89": [11.48, 3.96, 0.87], "O90": [6.81, 5.27, 6.91], "Si91": [6.59, 3.31, 3.01], "Si92": [7.07, 10.86, 6.71], "Si93": [3.26, 3.67, 10.72], "Si94": [2.26, 5.2, 2.3], "Si95": [9.12, -0.37, 1.41], "Si96": [0.91, 9.81, 3.16], "Si97": [11.12, 5.43, 1.56], "Si98": [4.96, 9.76, 8.54], "Si99": [8.31, 8.41, 6.26], "Si100": [9.52, 10.05, 4.04], "Si101": [4.74, 8.7, -0.11], "Si102": [7.26, 7.19, 0.26], "Si103": [11.75, 9.94, 8.05], "Si104": [6.94, 1.49, 0.7], "Si105": [8.58, 2.77, 9.56], "Si106": [3.35, 6.29, 4.53], "Si107": [4.61, 0.39, 5.17], "Si108": [8.31, 5.74, 2.7], "Ni109": [9.75, 2.39, 4.13]}}, "gap_in_hse06_ev": 5.88, "gap_in_r2scan_ev": 4.72, "levels": [{"charges": "+3/+2", "above_valence_edge_in_hse06_ev": 0.62, "below_conduction_edge_in_hse06_ev": 5.26, "above_valence_edge_in_r2scan_ev": 0.3}, {"charges": "+2/+1", "above_valence_edge_in_hse06_ev": 3.75, "below_conduction_edge_in_hse06_ev": 2.13, "above_valence_edge_in_r2scan_ev": 2.78}, {"charges": "+1/0", "above_valence_edge_in_hse06_ev": 4.79, "below_conduction_edge_in_hse06_ev": 1.09, "above_valence_edge_in_r2scan_ev": 3.49}], "vertical_levels": [{"from_charge": "+3", "to_charge": "+2", "above_valence_edge_in_hse06_ev": 2.1, "below_conduction_edge_in_hse06_ev": 3.78}, {"from_charge": "+2", "to_charge": "+3", "above_valence_edge_in_hse06_ev": -0.74, "below_conduction_edge_in_hse06_ev": 6.62, "notes_on_hse06": ["Here it lies within the valence band."]}, {"from_charge": "+2", "to_charge": "+1", "above_valence_edge_in_hse06_ev": 5.28, "below_conduction_edge_in_hse06_ev": 0.6}, {"from_charge": "+1", "to_charge": "+2", "above_valence_edge_in_hse06_ev": 1.95, "below_conduction_edge_in_hse06_ev": 3.93}, {"from_charge": "0", "to_charge": "+1", "above_valence_edge_in_hse06_ev": 2.69, "below_conduction_edge_in_hse06_ev": 3.19}], "u_by_charge_in_hse06_ev": {"+2": 3.13, "+1": 1.03}, "states_in_hse06": [{"charge": "+3", "unpaired_electrons": 1, "carriers": "on or beside the defect", "lowest_of_the_charges_tried_at_fermi_levels": "below 0.62 eV", "formation_energy_in_r2scan_ev": -4.43, "correction_included_in_hse06_ev": 1.69, "bonds_of_the_added_Ni": "O at 1.76, O at 1.86, O at 1.93, O at 1.95, O at 2.01 Å", "atoms_with_most_spin": [{"atom": "Ni109", "spin": 0.94}, {"atom": "O19", "spin": 0.12, "from_the_added_atom_angstrom": 1.9, "bonds": "Si at 1.65, Ni at 1.93, Hf at 2.14 Å"}], "other_minima": [{"uncorrected_energy_over_this_in_hse06_ev": 0.21, "unpaired_electrons": 3}], "unpaired_electrons_tried_in_either_method": [1, 3], "starts": {"HSE06": 2, "r²SCAN": 17}, "largest_force_ev_per_angstrom": 0.043, "relaxed_positions_of_atoms_that_moved_over_0.15_angstrom": {"Hf3": [0.42, 6.11, 6.7], "Hf4": [2.65, 8.34, 6.22], "Hf5": [2.96, 6.42, 9.43], "Hf6": [1.3, 9.35, -0.18], "Hf7": [3.43, 2.76, 3.31], "Hf8": [0.42, 1.93, 1.02], "Hf10": [3.65, 0.93, 0.35], "Hf12": [5.58, 7.03, 6.84], "Hf13": [10.57, 7.81, 10.17], "Hf15": [11.37, 4.43, 10.23], "Hf16": [1.39, 0.34, 5.82], "Hf18": [9.4, 1.32, 6.78], "O19": [1.0, 11.09, 3.55], "O21": [1.57, 9.16, 1.74], "O22": [9.46, 7.26, 6.84], "O23": [10.44, 0.93, 1.99], "O24": [2.57, 4.51, 0.96], "O25": [3.21, 8.25, -0.59], "O26": [12.08, 2.4, 10.52], "O27": [7.06, 8.2, 6.56], "O28": [2.46, 6.67, 7.59], "O29": [1.21, 7.38, 10.05], "O31": [7.33, 1.31, 6.68], "O32": [4.99, 6.55, 8.66], "O33": [0.71, 6.18, 1.8], "O34": [4.26, 7.0, 5.32], "O35": [7.7, 6.93, 1.82], "O36": [8.7, 7.73, 10.75], "O37": [-0.16, 2.49, 2.96], "O38": [7.96, 6.01, 4.46], "O41": [11.02, 2.14, 5.69], "O42": [6.13, 10.79, 7.79], "O43": [1.98, 1.67, 7.49], "O44": [4.76, 3.92, 7.6], "O45": [1.67, -0.96, 7.46], "O47": [8.06, 2.39, 11.04], "O49": [7.55, 4.44, 2.42], "O50": [1.79, 0.07, 11.35], "O51": [9.84, 5.74, 2.78], "O52": [3.66, 4.4, 4.95], "O53": [2.02, 9.14, 4.51], "O54": [8.77, -1.05, 2.69], "O55": [9.44, 0.26, 4.83], "O56": [3.97, 10.84, 9.25], "O57": [8.58, 10.12, 6.79], "O58": [7.14, 3.24, 8.74], "O59": [1.94, 4.55, 9.78], "O61": [4.33, 4.76, 10.24], "O62": [3.22, 6.19, 2.95], "O63": [3.23, 2.24, 10.35], "O64": [1.36, 4.22, 6.54], "O65": [11.24, 6.1, 8.89], "O66": [4.22, 10.14, 0.7], "O68": [10.82, 6.04, 11.46], "O69": [11.21, 9.17, 3.8], "O70": [12.49, 10.42, 9.55], "O71": [4.74, 1.91, 6.08], "O75": [1.67, 4.21, 3.29], "O76": [9.62, 3.92, 9.62], "O77": [5.57, 1.25, 0.3], "O78": [3.3, -0.23, 5.68], "O79": [6.28, 10.62, 5.14], "O80": [10.74, 9.66, 0.36], "O81": [6.58, 3.33, 4.61], "O82": [5.75, 7.94, 0.55], "O83": [5.02, 3.54, 2.5], "O85": [4.4, 1.07, 3.65], "O86": [2.45, 1.95, 1.74], "O87": [8.18, 0.28, 0.56], "O88": [1.83, 6.5, 5.15], "O89": [11.33, 4.27, 1.09], "O90": [6.88, 5.4, 7.11], "Si92": [7.1, 10.83, 6.52], "Si93": [3.11, 3.81, 10.67], "Si94": [2.04, 5.37, 2.21], "Si95": [9.4, -0.3, 1.42], "Si96": [1.1, 9.47, 3.23], "Si97": [10.94, 5.77, 1.65], "Si99": [8.61, 8.53, 6.29], "Si100": [9.72, 9.78, 3.87], "Si101": [4.7, 8.89, -0.17], "Si104": [7.11, 1.51, 0.73], "Si106": [3.24, 5.94, 4.57], "Si108": [8.2, 5.83, 2.86], "Ni109": [10.59, 1.42, 3.93]}}, {"charge": "+2", "unpaired_electrons": 2, "carriers": "on or beside the defect", "lowest_of_the_charges_tried_at_fermi_levels": "above 0.62 eV and below 3.75 eV", "formation_energy_in_r2scan_ev": -4.13, "correction_included_in_hse06_ev": 0.8, "bonds_of_the_added_Ni": "O at 1.89, O at 1.95, O at 1.97, O at 2.15, O at 2.25 Å", "atoms_with_most_spin": [{"atom": "Ni109", "spin": 1.74}], "unpaired_electrons_tried_in_either_method": [0, 2], "starts": {"HSE06": 2, "r²SCAN": 17}, "largest_force_ev_per_angstrom": 0.022, "relaxed_positions_of_atoms_that_moved_over_0.15_angstrom": {"Hf3": [0.44, 6.11, 6.69], "Hf4": [2.67, 8.39, 6.15], "Hf5": [2.95, 6.44, 9.43], "Hf6": [1.25, 9.38, -0.2], "Hf7": [3.44, 2.78, 3.34], "Hf8": [0.39, 1.97, 1.08], "Hf10": [3.63, 0.93, 0.38], "Hf12": [5.53, 7.01, 6.86], "Hf13": [10.56, 7.8, 10.15], "Hf15": [11.37, 4.44, 10.22], "Hf18": [9.43, 1.38, 6.78], "O19": [1.04, 11.04, 3.7], "O22": [9.42, 7.27, 6.86], "O23": [10.47, 0.92, 1.82], "O24": [2.56, 4.53, 0.96], "O25": [3.19, 8.28, -0.57], "O26": [12.08, 2.43, 10.53], "O27": [7.01, 8.14, 6.51], "O28": [2.49, 6.71, 7.59], "O29": [1.21, 7.4, 10.03], "O31": [7.33, 1.32, 6.7], "O32": [5.0, 6.58, 8.71], "O33": [0.71, 6.18, 1.82], "O34": [4.26, 7.01, 5.32], "O35": [7.68, 6.92, 1.82], "O36": [8.67, 7.71, 10.73], "O37": [-0.15, 2.58, 2.95], "O38": [7.95, 6.01, 4.46], "O41": [11.14, 2.22, 5.93], "O42": [6.12, 10.82, 7.82], "O43": [2.0, 1.74, 7.56], "O44": [4.77, 3.95, 7.62], "O45": [1.64, -0.94, 7.44], "O47": [8.07, 2.36, 11.05], "O49": [7.56, 4.43, 2.43], "O50": [1.81, 0.1, 11.36], "O51": [9.83, 5.77, 2.77], "O52": [3.72, 4.43, 4.97], "O53": [2.2, 8.9, 4.33], "O54": [8.87, -1.01, 2.73], "O55": [9.38, 0.25, 4.95], "O56": [3.96, 10.85, 9.27], "O57": [8.51, 10.07, 6.84], "O58": [7.13, 3.24, 8.77], "O59": [1.94, 4.57, 9.77], "O61": [4.32, 4.77, 10.25], "O63": [3.23, 2.25, 10.37], "O64": [1.37, 4.26, 6.57], "O65": [11.23, 6.1, 8.89], "O66": [4.23, 10.15, 0.73], "O68": [10.83, 6.07, 11.46], "O69": [11.24, 9.19, 3.93], "O70": [12.49, 10.44, 9.55], "O71": [4.72, 1.91, 6.12], "O75": [1.74, 4.24, 3.32], "O76": [9.61, 3.92, 9.64], "O77": [5.56, 1.26, 0.32], "O78": [3.22, -0.21, 5.69], "O80": [10.69, 9.62, 0.32], "O81": [6.58, 3.32, 4.62], "O82": [5.74, 7.93, 0.54], "O83": [5.03, 3.54, 2.5], "O84": [5.73, 9.06, 9.69], "O85": [4.39, 1.08, 3.69], "O86": [2.46, 1.96, 1.77], "O87": [8.13, 0.23, 0.59], "O88": [1.83, 6.46, 5.15], "O89": [11.32, 4.3, 1.07], "O90": [6.87, 5.39, 7.13], "Si92": [7.08, 10.85, 6.55], "Si93": [3.1, 3.82, 10.67], "Si94": [2.05, 5.39, 2.22], "Si95": [9.42, -0.3, 1.4], "Si96": [1.14, 9.45, 3.28], "Si97": [10.94, 5.79, 1.64], "Si99": [8.56, 8.52, 6.28], "Si100": [9.75, 9.81, 3.95], "Si101": [4.69, 8.9, -0.16], "Si104": [7.1, 1.48, 0.75], "Si106": [3.25, 5.94, 4.56], "Si107": [4.55, 0.53, 5.19], "Si108": [8.2, 5.83, 2.86], "Ni109": [10.6, 1.35, 3.92]}}, {"charge": "+1", "unpaired_electrons": 1, "carriers": "on or beside the defect", "lowest_of_the_charges_tried_at_fermi_levels": "above 3.75 eV and below 4.79 eV", "formation_energy_in_r2scan_ev": -1.35, "correction_included_in_hse06_ev": 0.25, "bonds_of_the_added_Ni": "O at 1.88, O at 1.91, O at 2.08 Å", "atoms_with_most_spin": [{"atom": "Ni109", "spin": 0.97}], "other_minima": [{"uncorrected_energy_over_this_in_hse06_ev": 0.14, "unpaired_electrons": 1}], "unpaired_electrons_tried_in_either_method": [1, 3], "starts": {"HSE06": 2, "r²SCAN": 18}, "largest_force_ev_per_angstrom": 0.02, "relaxed_positions_of_atoms_that_moved_over_0.15_angstrom": {"Hf3": [0.45, 6.07, 6.66], "Hf4": [2.67, 8.41, 6.15], "Hf5": [2.95, 6.45, 9.45], "Hf6": [1.15, 9.39, -0.19], "Hf7": [3.41, 2.75, 3.34], "Hf8": [0.33, 1.9, 1.07], "Hf10": [3.6, 0.91, 0.4], "Hf11": [0.34, 3.37, 4.72], "Hf12": [5.49, 6.97, 6.87], "Hf15": [11.38, 4.39, 10.19], "O19": [0.97, 11.11, 3.78], "O22": [9.41, 7.27, 6.79], "O23": [10.45, 0.89, 1.44], "O24": [2.55, 4.49, 0.98], "O25": [3.16, 8.3, -0.56], "O26": [12.09, 2.41, 10.49], "O27": [6.98, 8.03, 6.41], "O28": [2.57, 6.71, 7.59], "O29": [1.19, 7.39, 10.03], "O31": [7.35, 1.32, 6.72], "O32": [5.03, 6.57, 8.75], "O33": [0.68, 6.14, 1.81], "O34": [4.25, 7.02, 5.29], "O35": [7.67, 6.9, 1.8], "O36": [8.64, 7.64, 10.68], "O37": [-0.21, 2.55, 2.95], "O38": [7.94, 5.98, 4.42], "O41": [11.31, 2.34, 6.37], "O42": [6.11, 10.83, 7.82], "O43": [2.1, 1.72, 7.59], "O44": [4.77, 3.95, 7.61], "O47": [8.08, 2.31, 11.04], "O49": [7.52, 4.4, 2.4], "O50": [1.83, 0.07, 11.35], "O51": [9.81, 5.72, 2.74], "O52": [3.72, 4.43, 4.95], "O53": [2.15, 8.96, 4.35], "O54": [8.88, -0.92, 2.71], "O55": [9.29, 0.26, 5.01], "O56": [3.97, 10.83, 9.28], "O57": [8.44, 9.99, 6.85], "O58": [7.13, 3.21, 8.76], "O59": [1.93, 4.56, 9.79], "O61": [4.31, 4.75, 10.26], "O62": [3.2, 6.2, 2.93], "O63": [3.23, 2.24, 10.38], "O64": [1.4, 4.29, 6.58], "O65": [11.22, 6.06, 8.85], "O66": [4.28, 10.13, 0.75], "O67": [9.18, 1.51, 8.7], "O68": [10.82, 6.02, 11.43], "O69": [11.2, 9.23, 3.96], "O70": [12.43, 10.43, 9.57], "O71": [4.73, 1.91, 6.11], "O74": [7.15, 5.52, 10.66], "O75": [1.71, 4.22, 3.35], "O76": [9.6, 3.88, 9.63], "O77": [5.52, 1.28, 0.29], "O78": [3.23, -0.23, 5.73], "O80": [10.61, 9.5, 0.31], "O81": [6.59, 3.29, 4.6], "O82": [5.71, 7.87, 0.51], "O83": [5.01, 3.5, 2.5], "O85": [4.36, 1.05, 3.7], "O86": [2.43, 1.92, 1.79], "O88": [1.84, 6.48, 5.15], "O89": [11.3, 4.25, 1.05], "O90": [6.87, 5.36, 7.12], "Si92": [7.09, 10.87, 6.56], "Si93": [3.09, 3.8, 10.68], "Si94": [2.02, 5.35, 2.23], "Si95": [9.37, -0.32, 1.3], "Si96": [1.08, 9.54, 3.31], "Si97": [10.92, 5.74, 1.62], "Si99": [8.51, 8.49, 6.21], "Si100": [9.71, 9.86, 3.94], "Si101": [4.67, 8.88, -0.16], "Si106": [3.24, 5.94, 4.55], "Si107": [4.54, 0.52, 5.21], "Si108": [8.18, 5.79, 2.83], "Ni109": [10.41, 1.44, 4.01]}}, {"charge": "0", "unpaired_electrons": 0, "carriers": "on or beside the defect", "lowest_of_the_charges_tried_at_fermi_levels": "above 4.79 eV", "formation_energy_in_r2scan_ev": 2.13, "bonds_of_the_added_Ni": "O at 1.89, O at 1.90, Hf at 2.49 Å", "other_minima": [{"uncorrected_energy_over_this_in_hse06_ev": 0.26, "unpaired_electrons": 0}, {"uncorrected_energy_over_this_in_hse06_ev": 0.52, "unpaired_electrons": 2, "carriers": "some trapped elsewhere in the film"}], "unpaired_electrons_tried_in_either_method": [0, 2], "starts": {"HSE06": 4, "r²SCAN": 23}, "largest_force_ev_per_angstrom": 0.034, "relaxed_positions_of_atoms_that_moved_over_0.15_angstrom": {"Hf3": [0.64, 6.11, 6.77], "Hf5": [2.97, 6.45, 9.51], "Hf7": [3.47, 2.6, 3.21], "Hf11": [0.37, 3.45, 4.9], "Hf13": [10.54, 7.52, 10.22], "Hf14": [1.67, 0.66, 9.07], "Hf16": [1.58, 0.48, 5.71], "Hf18": [9.63, 1.4, 6.8], "O19": [1.11, 11.41, 3.19], "O20": [2.36, 2.28, 4.93], "O25": [3.52, 7.85, -0.44], "O28": [2.58, 6.74, 7.58], "O29": [1.26, 7.57, 10.11], "O32": [5.01, 6.46, 8.54], "O33": [0.76, 5.86, 1.83], "O36": [8.65, 7.4, 10.55], "O37": [-0.5, 2.7, 3.17], "O41": [11.56, 2.15, 6.37], "O45": [1.7, -0.67, 7.39], "O46": [10.31, 8.9, 8.87], "O48": [0.66, 8.2, 6.97], "O49": [7.51, 4.43, 2.31], "O51": [9.9, 5.48, 2.7], "O59": [1.91, 4.66, 10.03], "O61": [4.3, 4.69, 10.19], "O63": [3.13, 2.23, 10.36], "O65": [11.32, 6.02, 8.9], "O66": [4.16, 10.07, 0.66], "O68": [10.95, 5.86, 11.5], "O70": [12.23, 10.46, 9.46], "O71": [4.89, 2.03, 5.82], "O73": [11.05, 10.84, 7.05], "O74": [6.93, 5.52, 10.78], "O75": [1.89, 4.14, 3.47], "O78": [3.48, -0.22, 5.58], "O79": [6.45, 10.74, 5.14], "O83": [5.04, 3.63, 2.77], "O85": [4.51, 0.96, 3.51], "O89": [11.43, 3.9, 1.01], "Si93": [3.1, 3.77, 10.75], "Si103": [11.45, 9.76, 8.16], "Si107": [4.76, 0.55, 5.04], "Ni109": [9.6, 3.16, 4.69]}}]}